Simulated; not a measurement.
{"formula": "Fe2(SeO3)3", "space_group": "P6_3/m", "property": "relaxed structure and ground state", "method": {"name": "LAK", "program": "VASP 6.6.1", "in_general": "The crystal is relaxed with density functional theory in VASP, a plane-wave PAW code, using LAK, a meta-GGA functional, with spin. DFT starts from a learned potential's guess (PET-MAD or PET-OMat) where that lies near the starting structure, and from the starting structure too where the guess goes far. A few collinear magnetic orders are tried wherever a moment survives, and the relaxation keeps the starting symmetry unless such an order lowers it. All this is at 0 K, for perfectly ordered crystals, without zero-point energy, spin–orbit coupling, a Hubbard U or long-range dispersion forces. VASP gives the energies, forces and stresses, and our own optimiser moves the atoms and the cell, with the stress corrected for the finite cutoff."}, "structure": {"cell": {"a": 7.939, "c": 7.41}, "sites": [["Fe", "4f", "1/3", "2/3", 0.0452], ["Se", "6h", 0.3031, 0.0336, 0.25], ["O", "6h", 0.1206, 0.5194, 0.25], ["O", "12i", 0.1796, 0.7621, 0.5711]], "relaxed_in": "LAK", "starting_structure": "a measured one from the Crystallography Open Database", "before_relaxation": {"space_group": "P6_3/m", "cell": {"a": 7.872, "c": 7.326}, "sites": [["Fe", "4f", "1/3", "2/3", 0.0461], ["Se", "6h", 0.3037, 0.0338, 0.25], ["O", "6h", 0.1197, 0.5204, 0.25], ["O", "12i", 0.1794, 0.7627, 0.5707]]}}, "values": {"volume_Å3_per_atom": 14.44, "density_g_per_cm3": 4.04, "formation_energy_eV_per_atom": -1.205, "band_gap_eV": 2.31, "least_direct_gap_eV": 2.35, "magnetic_order": "antiferromagnetic", "net_spin_moment_μB_per_formula_unit": 0.0, "largest_atomic_spin_moment_μB": 3.92}, "measured": ["Measured at an unlisted temperature: a = 7.872 Å and c = 7.326 Å (Kovrugin et al., The Journal of Physical Chemistry C, 2016; COD 1542288). The relaxed volume is 2.9% larger. In the measured cell, the relaxed fractional coordinates put every atom within 0.02 Å of its measured place."], "notes_on_the_results": {"notes": ["Relaxed Fe₂(SeO₃)₃: space group P6_3/m, 28 atoms in the primitive cell, 14.44 Å³ per atom, 4.04 g/cm³", "Neighbours: Fe has 6 O (3 at 1.93 and 3 at 2.13 Å) [FeO₆ octahedron, uneven bonds, angles 75 to 102°]. Se has 3 O (2 at 1.70 and 1 at 1.73 Å) [SeO₃ trigonal pyramid]. O1 has 1 Se at 1.73 Å and 2 Fe at 2.13 Å. O2 has 1 Se at 1.70 Å and 1 Fe at 1.93 Å (Se–O–Fe 144°). The shortest Fe–Fe distance is 3.04 Å.", "Formation energy: −1.205 eV per atom, from ferromagnetic bcc Fe (space group Im-3m), trigonal Se (space group P3_121) and O₂ molecules.", "Magnetism: antiferromagnetic, with no net moment. Spins are opposed in all of the Fe–Fe pairs at 3.04 Å and in all at 4.37 Å. The spins form alternating (111) layers, 1.7 Å apart. The moments within atomic spheres, whose radii are about 0.4 of each atom's shortest bond and so grow with it, are Fe ±3.92, O2 ±0.09 μB.", "This is the lowest state found from ten collinear starts. On the structure relaxed from parallel spins, rougher runs with fewer k-points give the states these energies in meV per Fe, by the share of Fe–Fe pairs that are opposed: this order (all at 3.02 Å and none at 4.63 Å), −28; all at 3.02 Å and 1/3 at 4.63 Å, −26; all at 3.02 Å and 2/3 at 4.63 Å, −24; all at 3.02 Å and all at 4.63 Å, −21; parallel, 0. With each relaxed and with the full k-points, this state lies 29 meV per Fe below parallel spins. The list leaves out further states, from −15.4 up.", "Band gap (LAK): 2.31 eV, indirect, from M to Γ. The least direct gap is 2.35 eV, at a point near k = (0.19, 0.07, 0.11). Here k is in the reciprocal axes of the conventional cell."]}, "run_times": {"this_calculation": ["The learned potential PET-OMat, first guess at the structure, which DFT may not use (28 atoms): 10 s on 4 vCPUs (AMD EPYC).", "VASP, LAK single point, 5 runs (28 atoms, 3×3×3 k-mesh, light settings): from 6.2 min to 12 min (spin-polarised) on 4 vCPUs (Intel Xeon), summing to 50 min.", "VASP, LAK single point, 9 runs (spin-polarised): from 4.8 min (28 atoms, 48 k-points, light settings) to 38 min (56 atoms, 24 k-points, light settings) on 16 vCPUs, summing to 3.0 h.", "The learned potential PET-OMat, finite-difference Hessian to precondition DFT's relaxation, 2 runs (28 atoms): 10 to 15 s each on 4 vCPUs.", "VASP, LAK relaxation, 2 runs (28 atoms, 3×3×3 k-mesh, spin-polarised): 16 min (3 steps) and 18 min (4 steps) on 16 vCPUs (Intel Xeon).", "VASP, LAK single point with band energies (28 atoms, 4×4×4 k-mesh, bands at 133 k-points, spin-polarised): 92 min on 16 vCPUs (AMD EPYC).", "Together these used 86 vCPU-hours."]}}